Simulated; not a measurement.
{"formula": "Cs3Pm2SmTe6", "space_group": "C2/m", "property": "band gap", "method": {"name": "HSE06, without phonons or spin–orbit coupling, but for the values that name the coupling", "program": "our DFT code", "known_error": "In our tests on six semiconductors with 4f electrons in the core, HSE06's gap was narrower than the measured one, mostly an edge of absorption, by 0.35 eV on average and by up to 0.6."}, "notes": ["HSE06's band edges were sought on its k-mesh, at points where the ground state's bands lie at or near their edges, and where its own levels pointed to a narrower gap. So a place that symmetry doesn't fix is usually taken from those bands, and is only rough.", "Real 4f levels can lie within the gap, and absorb light below it.", "Coordinates of k are in the reciprocal axes of the conventional cell.", "The remaining notes are on the crystal's structure and ground state.", "Pm and Sm are calculated as trivalent, with their 4f electrons held in the core, so those moments and levels are left out. Their PAW files are pslibrary's, regenerated with an added f projector that was set by agreement with VASP.", "Sm's empty 4f level may really lie below the conduction band, and narrow the gap.", "The ground state's values with spin–orbit coupling are our DFT code's without it, plus the changes that VASP finds in r²SCAN, since our DFT code can't add it with our PAW files that hold 4f electrons in the core."], "caution": "The crystal's structure or ground state is in some doubt; see the notes after the results.", "structure": {"cell": {"a": 7.944, "b": 13.759, "c": 9.262, "beta": 106.61}, "sites": [["Cs", "2a", 0, 0, 0], ["Cs", "4g", 0, 0.3328, 0], ["Pm", "4h", 0, 0.1666, 0.5], ["Sm", "2d", 0, 0.5, 0.5], ["Te", "4i", 0.2334, 0, 0.6958], ["Te", "8j", 0.2311, 0.3341, 0.6955]], "relaxed_in": "r²SCAN+rVV10", "starting_structure": "a calculated one from the Alexandria database"}, "values": {"band_gap_eV": 1.87, "gap_type": "indirect", "valence_top_at": "Γ", "conduction_bottom_at": "zone-boundary point k = (0.5, 0.5, −0.5)", "least_direct_gap_eV": 2.44, "least_direct_gap_at": "near k = (0.51, 0.3, −0.45)", "band_gap_with_spin_orbit_eV": 1.58, "least_direct_gap_with_spin_orbit_eV": 2.31}, "ground_state": {"method": "r²SCAN+rVV10", "program": "our DFT code", "energy_above_hull_meV_per_atom": 0, "band_gap_eV": 1.49, "band_gap_with_spin_orbit_eV": 1.2, "magnetic_order_without_4f_moments": "none"}, "notes_on_the_results": {"notes": ["The gap with spin–orbit coupling is HSE06's, less the 0.29 eV that the coupling takes from the gap in VASP's r²SCAN on this structure. That is only an estimate, and may be too wide, since VASP's band edges weren't searched for. The least direct gap with it is estimated in the same way. The coupling can't be added in our DFT code, since our PAW files with 4f electrons in the core are only scalar-relativistic.", "The remaining notes are on the crystal's structure and ground state.", "The ground state's band edges weren't searched for again with spin–orbit coupling, so its gap with that may be too wide."]}, "run_times": {"this_property": ["Our DFT code, HSE06 single point with band energies (12 atoms, 36 k-points, bands at 5 k-points): 4.3 min on 32 vCPUs (Intel Xeon)."]}}